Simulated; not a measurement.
{"formula": "Mg3Au", "space_group": "P-3c1", "property": "Mössbauer parameters", "of": {"nucleus": "197Au"}, "method": {"name": "r²SCAN", "program": "dft", "known_error": "Those of linear gold(I) were 11 to 38% too small, and those of square-planar gold(III) up to 1.9 mm/s off, most of all where the measured one is near zero."}, "notes": ["Spin–orbit coupling is left out, which can move the gradients at and beside Au. In our tests it moved some heavy elements' by next to nothing, and Bi's in Bi₂Se₃ by over half.", "The line was fitted to shifts from −1.47 to +2.45 mm/s, so one outside that range may be further off."], "values": {"sites": {"Au": {"isomer_shift_mm_per_s": null, "quadrupole_splitting_mm_per_s": -0.76, "Vzz_1e21_V_per_m2": -6.9, "asymmetry": 0.5, "Vzz_axis": "at 88° to its shortest bond (to Mg)"}}}, "structure": {"cell": {"a": 8.058, "c": 8.49}, "sites": [["Mg", "2a", 0, 0, 0.25], ["Mg", "4d", "1/3", "2/3", 0.1848], ["Mg", "12g", 0.0536, 0.3662, 0.4216], ["Au", "6f", 0.661, 0, 0.25]], "relaxed_in": "r²SCAN", "starting_structure": "a measured one from the Crystallography Open Database"}, "ground_state": {"method": "r²SCAN", "program": "dft", "energy_above_hull_meV_per_atom": 0, "magnetic_order": "none"}, "notes_on_the_results": {"notes": ["The parameters are for atoms at rest. Velocities are for the γ ray of 77.3 keV. The splitting has the sign of eQVzz, for the ground level's tabulated quadrupole moment Q of +547 mb (Stone, IAEA, INDC(NDS)-0833, 2021).", "At Au the isomer shift comes out as +5.00 mm/s.", "At Au, a coarser mesh of k-points changes the quadrupole splitting by 0.11 mm/s.", "By Löwdin's projections in the DFT code, Au's d orbitals hold 9.81 electrons, and dxy + dx²−y² − (dxz + dyz)/2 − dz² is 0.00, with z along the axis of Vzz. These counts move charge from anions to cations, so they compare only between sites with like neighbours, and to about 0.03 electron. A positive imbalance makes Vzz more positive, but uneven p orbitals, which aren't counted, often outweigh it.", "The isomer shift is against a source in Pt, from the density at the nucleus by a straight line that is fitted to the measured shifts of 12 sites. It misses those by nearly a fifth of their range, so the shift isn't given as a value."]}, "run_times": {"this_property": ["r²SCAN single point with electric field gradients (24 atoms, 486 k-points): 3.0 min on 4 vCPUs (Intel Xeon).", "r²SCAN single point with electric field gradients on a coarser k-mesh as a check (24 atoms, 180 k-points): 54 s on 4 vCPUs (Intel Xeon).", "r²SCAN single point (24 atoms, 180 k-points): 18 s on 16 vCPUs (AMD EPYC).", "Together these used 20 vCPU-minutes."]}}